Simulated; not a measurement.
{"series": "Core levels after adsorption of SiMe3(OMe) on hydroxylated SiO₂", "what_changes": "its form and face", "about": "These values are gathered from the members' own records, and the series may have further members that aren't given here. A pair of members is compared in the methods that have both. The methods disagree on it if two put it in opposite orders, each by more than any stated margin, and it's otherwise too close to tell if one is within that margin. Signs are counted likewise. A percentage is null where the mean size is within the margin. Agreement between methods doesn't show that they're right.", "quantities": [{"quantity": "Si 2p3/2 binding energy from the clean face's vacuum level, in eV", "methods_and_checks": ["Plane-wave PAW DFT in VASP 6.6.1, as the difference of total energies with and without a core hole, corrected on a surface for the hole's periodic images. Each functional takes the same structure, which r²SCAN+rVV10 in our DFT code relaxed, mostly from a learned potential's proposal. Each element's binding energies are tied to one measured line, so the functionals' agreement on their size shows little, and it's their changes between members that test them. The runs have a frozen core, and on our test molecules r²SCAN's 2p shifts of Al, Si, P and S were on average 6 to 7% larger than all-electron PySCF's, by up to 0.6 eV, and some metals' were off by as large a share or more. A small shift whose initial- and final-state parts nearly cancel can be off by a larger one. A member with unlike atoms of an element gives the sort that its note names. Unless the quantity names an element, that atom can be of another element from one member to the next, as the one that binds comes first. Outside metals each face has its own zero, its vacuum level, so a change of binding energy between faces includes that of their potentials, and spectra wouldn't show it as it stands. Members can differ in their site and coverage, and their own records have the known errors."], "members": [{"member": "α-cristobalite SiO₂(101) with 4.9 single silanols per nm²", "note": "2p3/2 of Si in SiMe3(OMe) (which has no bond to the surface), bonded to O and 3 C; its sort is unchecked against measurements", "r²SCAN": 106.49, "HSE06": 106.51, "PBEsol": 106.44}, {"member": "amorphous SiO₂ with 4.1 OH per nm²", "note": "2p3/2 of Si in SiMe3(OMe) (which has no bond to the surface), bonded to O and 3 C; its sort is unchecked against measurements", "r²SCAN": 106.12, "HSE06": 106.13, "PBEsol": 106.05}], "agreement": {"margin": 0.1, "all methods": {"on_each_member's_sign": {"agree": 2, "disagree": 0}, "on_each_pair's_order": {"agree": 1, "disagree": 0}}, "HSE06 against r²SCAN": {"on_each_member's_sign": {"agree": 2, "disagree": 0}, "on_each_pair's_order": {"agree": 1, "disagree": 0}, "mean_difference": 0.015, "mean_absolute_difference_as_percent_of_the_mean_size": 0.0, "mean_absolute_difference_in_changes_between_members_as_percent_of_their_mean_size": 2.7}, "PBEsol against r²SCAN": {"on_each_member's_sign": {"agree": 2, "disagree": 0}, "on_each_pair's_order": {"agree": 1, "disagree": 0}, "mean_difference": -0.06, "mean_absolute_difference_as_percent_of_the_mean_size": 0.1, "mean_absolute_difference_in_changes_between_members_as_percent_of_their_mean_size": 5.4}}}, {"quantity": "shift from free SiMe3(OMe)'s Si bonded to O and 3 C, in eV", "methods_and_checks": ["Plane-wave PAW DFT in VASP 6.6.1, as the difference of total energies with and without a core hole, corrected on a surface for the hole's periodic images. Each functional takes the same structure, which r²SCAN+rVV10 in our DFT code relaxed, mostly from a learned potential's proposal. Each element's binding energies are tied to one measured line, so the functionals' agreement on their size shows little, and it's their changes between members that test them. The runs have a frozen core, and on our test molecules r²SCAN's 2p shifts of Al, Si, P and S were on average 6 to 7% larger than all-electron PySCF's, by up to 0.6 eV, and some metals' were off by as large a share or more. A small shift whose initial- and final-state parts nearly cancel can be off by a larger one. A member with unlike atoms of an element gives the sort that its note names. Unless the quantity names an element, that atom can be of another element from one member to the next, as the one that binds comes first. Outside metals each face has its own zero, its vacuum level, so a change of binding energy between faces includes that of their potentials, and spectra wouldn't show it as it stands. Members can differ in their site and coverage, and their own records have the known errors."], "members": [{"member": "α-cristobalite SiO₂(101) with 4.9 single silanols per nm²", "note": "2p3/2 of Si in SiMe3(OMe) (which has no bond to the surface), bonded to O and 3 C; counted from free SiMe3(OMe)'s Si bonded to O and 3 C; its sort is unchecked against measurements", "r²SCAN": 0.18, "HSE06": 0.17, "PBEsol": 0.13}, {"member": "amorphous SiO₂ with 4.1 OH per nm²", "note": "2p3/2 of Si in SiMe3(OMe) (which has no bond to the surface), bonded to O and 3 C; counted from free SiMe3(OMe)'s Si bonded to O and 3 C; its sort is unchecked against measurements", "r²SCAN": -0.2, "HSE06": -0.21, "PBEsol": -0.25}], "agreement": {"margin": 0.1, "all methods": {"on_each_member's_sign": {"agree": 2, "disagree": 0}, "on_each_pair's_order": {"agree": 1, "disagree": 0}}, "HSE06 against r²SCAN": {"on_each_member's_sign": {"agree": 2, "disagree": 0}, "on_each_pair's_order": {"agree": 1, "disagree": 0}, "mean_difference": -0.01, "mean_absolute_difference_as_percent_of_the_mean_size": 5.3, "mean_absolute_difference_in_changes_between_members_as_percent_of_their_mean_size": 0.0}, "PBEsol against r²SCAN": {"on_each_member's_sign": {"agree": 2, "disagree": 0}, "on_each_pair's_order": {"agree": 1, "disagree": 0}, "mean_difference": -0.05, "mean_absolute_difference_as_percent_of_the_mean_size": 26.3, "mean_absolute_difference_in_changes_between_members_as_percent_of_their_mean_size": 0.0}}}, {"quantity": "O 1s binding energy from the clean face's vacuum level, in eV", "methods_and_checks": ["Plane-wave PAW DFT in VASP 6.6.1, as the difference of total energies with and without a core hole, corrected on a surface for the hole's periodic images. Each functional takes the same structure, which r²SCAN+rVV10 in our DFT code relaxed, mostly from a learned potential's proposal. Each element's binding energies are tied to one measured line, so the functionals' agreement on their size shows little, and it's their changes between members that test them. The runs have a frozen core, and on our test molecules r²SCAN's 2p shifts of Al, Si, P and S were on average 6 to 7% larger than all-electron PySCF's, by up to 0.6 eV, and some metals' were off by as large a share or more. A small shift whose initial- and final-state parts nearly cancel can be off by a larger one. A member with unlike atoms of an element gives the sort that its note names. Unless the quantity names an element, that atom can be of another element from one member to the next, as the one that binds comes first. Outside metals each face has its own zero, its vacuum level, so a change of binding energy between faces includes that of their potentials, and spectra wouldn't show it as it stands. Members can differ in their site and coverage, and their own records have the known errors."], "members": [{"member": "α-cristobalite SiO₂(101) with 4.9 single silanols per nm²", "note": "1s of O in SiMe3(OMe) (which has no bond to the surface), bonded to C and Si; its sort is unchecked against measurements", "r²SCAN": 538.03, "HSE06": 537.99, "PBEsol": 538.1}, {"member": "amorphous SiO₂ with 4.1 OH per nm²", "note": "1s of O in SiMe3(OMe) (which has no bond to the surface), bonded to C and Si; its sort is unchecked against measurements", "r²SCAN": 537.7, "HSE06": 537.65, "PBEsol": 537.74}], "agreement": {"margin": 0.1, "all methods": {"on_each_member's_sign": {"agree": 2, "disagree": 0}, "on_each_pair's_order": {"agree": 1, "disagree": 0}}, "HSE06 against r²SCAN": {"on_each_member's_sign": {"agree": 2, "disagree": 0}, "on_each_pair's_order": {"agree": 1, "disagree": 0}, "mean_difference": -0.045, "mean_absolute_difference_as_percent_of_the_mean_size": 0.0, "mean_absolute_difference_in_changes_between_members_as_percent_of_their_mean_size": 3.0}, "PBEsol against r²SCAN": {"on_each_member's_sign": {"agree": 2, "disagree": 0}, "on_each_pair's_order": {"agree": 1, "disagree": 0}, "mean_difference": 0.055, "mean_absolute_difference_as_percent_of_the_mean_size": 0.0, "mean_absolute_difference_in_changes_between_members_as_percent_of_their_mean_size": 9.1}}}, {"quantity": "shift from free SiMe3(OMe)'s O bonded to C and Si, in eV", "methods_and_checks": ["Plane-wave PAW DFT in VASP 6.6.1, as the difference of total energies with and without a core hole, corrected on a surface for the hole's periodic images. Each functional takes the same structure, which r²SCAN+rVV10 in our DFT code relaxed, mostly from a learned potential's proposal. Each element's binding energies are tied to one measured line, so the functionals' agreement on their size shows little, and it's their changes between members that test them. The runs have a frozen core, and on our test molecules r²SCAN's 2p shifts of Al, Si, P and S were on average 6 to 7% larger than all-electron PySCF's, by up to 0.6 eV, and some metals' were off by as large a share or more. A small shift whose initial- and final-state parts nearly cancel can be off by a larger one. A member with unlike atoms of an element gives the sort that its note names. Unless the quantity names an element, that atom can be of another element from one member to the next, as the one that binds comes first. Outside metals each face has its own zero, its vacuum level, so a change of binding energy between faces includes that of their potentials, and spectra wouldn't show it as it stands. Members can differ in their site and coverage, and their own records have the known errors."], "members": [{"member": "α-cristobalite SiO₂(101) with 4.9 single silanols per nm²", "note": "1s of O in SiMe3(OMe) (which has no bond to the surface), bonded to C and Si; counted from free SiMe3(OMe)'s O bonded to C and Si; its sort is unchecked against measurements", "r²SCAN": 0.45, "HSE06": 0.44, "PBEsol": 0.42}, {"member": "amorphous SiO₂ with 4.1 OH per nm²", "note": "1s of O in SiMe3(OMe) (which has no bond to the surface), bonded to C and Si; counted from free SiMe3(OMe)'s O bonded to C and Si; its sort is unchecked against measurements", "r²SCAN": 0.12, "HSE06": 0.1, "PBEsol": 0.06}], "agreement": {"margin": 0.1, "all methods": {"on_each_member's_sign": {"agree": 1, "disagree": 0, "too_close_to_tell": 1}, "on_each_pair's_order": {"agree": 1, "disagree": 0}}, "HSE06 against r²SCAN": {"on_each_member's_sign": {"agree": 1, "disagree": 0, "too_close_to_tell": 1}, "on_each_pair's_order": {"agree": 1, "disagree": 0}, "mean_difference": -0.015, "mean_absolute_difference_as_percent_of_the_mean_size": 5.3, "mean_absolute_difference_in_changes_between_members_as_percent_of_their_mean_size": 3.0}, "PBEsol against r²SCAN": {"on_each_member's_sign": {"agree": 1, "disagree": 0, "too_close_to_tell": 1}, "on_each_pair's_order": {"agree": 1, "disagree": 0}, "mean_difference": -0.045, "mean_absolute_difference_as_percent_of_the_mean_size": 15.8, "mean_absolute_difference_in_changes_between_members_as_percent_of_their_mean_size": 9.1}}}, {"quantity": "C 1s binding energy from the clean face's vacuum level, in eV", "methods_and_checks": ["Plane-wave PAW DFT in VASP 6.6.1, as the difference of total energies with and without a core hole, corrected on a surface for the hole's periodic images. Each functional takes the same structure, which r²SCAN+rVV10 in our DFT code relaxed, mostly from a learned potential's proposal. Each element's binding energies are tied to one measured line, so the functionals' agreement on their size shows little, and it's their changes between members that test them. The runs have a frozen core, and on our test molecules r²SCAN's 2p shifts of Al, Si, P and S were on average 6 to 7% larger than all-electron PySCF's, by up to 0.6 eV, and some metals' were off by as large a share or more. A small shift whose initial- and final-state parts nearly cancel can be off by a larger one. A member with unlike atoms of an element gives the sort that its note names. Unless the quantity names an element, that atom can be of another element from one member to the next, as the one that binds comes first. Outside metals each face has its own zero, its vacuum level, so a change of binding energy between faces includes that of their potentials, and spectra wouldn't show it as it stands. Members can differ in their site and coverage, and their own records have the known errors."], "members": [{"member": "α-cristobalite SiO₂(101) with 4.9 single silanols per nm²", "note": "1s of C in SiMe3(OMe) (which has no bond to the surface), bonded to 3 H and Si; its sort is unchecked against measurements", "r²SCAN": 289.78, "HSE06": 289.79, "PBEsol": 289.79}, {"member": "amorphous SiO₂ with 4.1 OH per nm²", "note": "1s of C in SiMe3(OMe) (which has no bond to the surface), bonded to 3 H and Si; its sort is unchecked against measurements", "r²SCAN": 289.41, "HSE06": 289.43, "PBEsol": 289.43}], "agreement": {"margin": 0.1, "all methods": {"on_each_member's_sign": {"agree": 2, "disagree": 0}, "on_each_pair's_order": {"agree": 1, "disagree": 0}}, "HSE06 against r²SCAN": {"on_each_member's_sign": {"agree": 2, "disagree": 0}, "on_each_pair's_order": {"agree": 1, "disagree": 0}, "mean_difference": 0.015, "mean_absolute_difference_as_percent_of_the_mean_size": 0.0, "mean_absolute_difference_in_changes_between_members_as_percent_of_their_mean_size": 2.7}, "PBEsol against r²SCAN": {"on_each_member's_sign": {"agree": 2, "disagree": 0}, "on_each_pair's_order": {"agree": 1, "disagree": 0}, "mean_difference": 0.015, "mean_absolute_difference_as_percent_of_the_mean_size": 0.0, "mean_absolute_difference_in_changes_between_members_as_percent_of_their_mean_size": 2.7}}}, {"quantity": "shift from free SiMe3(OMe)'s C bonded to 3 H and Si, in eV", "methods_and_checks": ["Plane-wave PAW DFT in VASP 6.6.1, as the difference of total energies with and without a core hole, corrected on a surface for the hole's periodic images. Each functional takes the same structure, which r²SCAN+rVV10 in our DFT code relaxed, mostly from a learned potential's proposal. Each element's binding energies are tied to one measured line, so the functionals' agreement on their size shows little, and it's their changes between members that test them. The runs have a frozen core, and on our test molecules r²SCAN's 2p shifts of Al, Si, P and S were on average 6 to 7% larger than all-electron PySCF's, by up to 0.6 eV, and some metals' were off by as large a share or more. A small shift whose initial- and final-state parts nearly cancel can be off by a larger one. A member with unlike atoms of an element gives the sort that its note names. Unless the quantity names an element, that atom can be of another element from one member to the next, as the one that binds comes first. Outside metals each face has its own zero, its vacuum level, so a change of binding energy between faces includes that of their potentials, and spectra wouldn't show it as it stands. Members can differ in their site and coverage, and their own records have the known errors."], "members": [{"member": "α-cristobalite SiO₂(101) with 4.9 single silanols per nm²", "note": "1s of C in SiMe3(OMe) (which has no bond to the surface), bonded to 3 H and Si; counted from free SiMe3(OMe)'s C bonded to 3 H and Si; its sort is unchecked against measurements", "r²SCAN": -0.03, "HSE06": -0.04, "PBEsol": -0.08}, {"member": "amorphous SiO₂ with 4.1 OH per nm²", "note": "1s of C in SiMe3(OMe) (which has no bond to the surface), bonded to 3 H and Si; counted from free SiMe3(OMe)'s C bonded to 3 H and Si; its sort is unchecked against measurements", "r²SCAN": -0.4, "HSE06": -0.4, "PBEsol": -0.44}], "agreement": {"margin": 0.1, "all methods": {"on_each_member's_sign": {"agree": 1, "disagree": 0, "too_close_to_tell": 1}, "on_each_pair's_order": {"agree": 1, "disagree": 0}}, "HSE06 against r²SCAN": {"on_each_member's_sign": {"agree": 1, "disagree": 0, "too_close_to_tell": 1}, "on_each_pair's_order": {"agree": 1, "disagree": 0}, "mean_difference": -0.005, "mean_absolute_difference_as_percent_of_the_mean_size": 2.3, "mean_absolute_difference_in_changes_between_members_as_percent_of_their_mean_size": 2.7}, "PBEsol against r²SCAN": {"on_each_member's_sign": {"agree": 1, "disagree": 0, "too_close_to_tell": 1}, "on_each_pair's_order": {"agree": 1, "disagree": 0}, "mean_difference": -0.045, "mean_absolute_difference_as_percent_of_the_mean_size": 20.9, "mean_absolute_difference_in_changes_between_members_as_percent_of_their_mean_size": 2.7}}}, {"quantity": "shift from free SiMe3(OMe)'s C bonded to 3 H and O, in eV", "methods_and_checks": ["Plane-wave PAW DFT in VASP 6.6.1, as the difference of total energies with and without a core hole, corrected on a surface for the hole's periodic images. Each functional takes the same structure, which r²SCAN+rVV10 in our DFT code relaxed, mostly from a learned potential's proposal. Each element's binding energies are tied to one measured line, so the functionals' agreement on their size shows little, and it's their changes between members that test them. The runs have a frozen core, and on our test molecules r²SCAN's 2p shifts of Al, Si, P and S were on average 6 to 7% larger than all-electron PySCF's, by up to 0.6 eV, and some metals' were off by as large a share or more. A small shift whose initial- and final-state parts nearly cancel can be off by a larger one. A member with unlike atoms of an element gives the sort that its note names. Unless the quantity names an element, that atom can be of another element from one member to the next, as the one that binds comes first. Outside metals each face has its own zero, its vacuum level, so a change of binding energy between faces includes that of their potentials, and spectra wouldn't show it as it stands. Members can differ in their site and coverage, and their own records have the known errors."], "members": [{"member": "α-cristobalite SiO₂(101) with 4.9 single silanols per nm²", "note": "1s of C in SiMe3(OMe) (which has no bond to the surface), bonded to 3 H and O; counted from free SiMe3(OMe)'s C bonded to 3 H and O; its sort is unchecked against measurements", "r²SCAN": -0.07, "HSE06": -0.06, "PBEsol": -0.11}, {"member": "amorphous SiO₂ with 4.1 OH per nm²", "note": "1s of C in SiMe3(OMe) (which has no bond to the surface), bonded to 3 H and O; counted from free SiMe3(OMe)'s C bonded to 3 H and O; its sort is unchecked against measurements", "r²SCAN": -0.39, "HSE06": -0.39, "PBEsol": -0.45}], "agreement": {"margin": 0.1, "all methods": {"on_each_member's_sign": {"agree": 1, "disagree": 0, "too_close_to_tell": 1}, "on_each_pair's_order": {"agree": 1, "disagree": 0}}, "HSE06 against r²SCAN": {"on_each_member's_sign": {"agree": 1, "disagree": 0, "too_close_to_tell": 1}, "on_each_pair's_order": {"agree": 1, "disagree": 0}, "mean_difference": 0.005, "mean_absolute_difference_as_percent_of_the_mean_size": 2.2, "mean_absolute_difference_in_changes_between_members_as_percent_of_their_mean_size": 3.1}, "PBEsol against r²SCAN": {"on_each_member's_sign": {"agree": 1, "disagree": 0, "too_close_to_tell": 1}, "on_each_pair's_order": {"agree": 1, "disagree": 0}, "mean_difference": -0.05, "mean_absolute_difference_as_percent_of_the_mean_size": 21.7, "mean_absolute_difference_in_changes_between_members_as_percent_of_their_mean_size": 6.3}}}]}